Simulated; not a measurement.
{"formula": "La6UO12", "space_group": "R-3", "property": "relaxed structure and formation energy", "method": {"name": "r²SCAN", "program": "dft", "known_error": "On compounds of Pa to Cm in our tests, with or without rVV10, it missed over 50 measured formation enthalpies by 0.07 to 0.08 eV per atom and 147 volumes by 2.2% on average."}, "notes": ["A learned potential took the relaxation's first steps, and DFT finished it. No distortion of lower symmetry was looked for, except any that an order of spins or orbitals brings, so the crystal may be unstable against one.", "The values with spin–orbit coupling rest on a further run, with no atom moved. All the others leave it out. With Pa to Cm we haven't tested the coupling's effect on the formation energy against measurement, and it can differ much between functionals and between programs.", "The hull is built from a list of measured and predicted phases of these elements, in the same method. Most of those were relaxed by a learned potential and then loosely by DFT, which in a few left the potential's cell as it was.", "In our tests the cohesive energies of Th to Cm missed by up to 1 eV per atom.", "A label such as O1 counts that element's sites, in the structure's order.", "The formation energy is relative to double hcp La, α-U and O₂ molecules.", "Our list of phases has no other structure of this formula, so none was compared.", "Uranium has no stable isotope, so this crystal is radioactive.", "Where empty 5f levels set the gap, that in r²SCAN can be far narrower than a hybrid functional's, and we haven't tested it against measurement.", "With spin–orbit coupling a gap in r²SCAN is usually too narrow, so it needn't be nearer the real one than the gap without."], "structure": {"cell": {"a": 10.479, "c": 9.994}, "sites": [["La", "18f", 0.0437, 0.2533, 0.6465], ["U", "3a", 0, 0, 0], ["O", "18f", 0.0351, 0.2255, 0.4025], ["O", "18f", 0.0404, 0.1892, 0.8934]], "relaxed_in": "r²SCAN", "before_relaxation": {"source": "a calculated one from the Materials Project", "space_group": "R-3", "cell": {"a": 10.467, "c": 9.978}, "sites": [["La", "18f", 0.0437, 0.2531, 0.6466], ["U", "3a", 0, 0, 0], ["O", "18f", 0.0351, 0.2253, 0.4024], ["O", "18f", 0.0399, 0.1892, 0.8934]]}}, "values": {"formation_energy_eV_per_atom": -3.733, "energy_above_hull_meV_per_atom": 0, "cohesive_energy_eV_per_atom": 7.06, "band_gap_eV": 2.22, "gap_is_direct": false, "least_direct_gap_eV": 2.23, "density_g_per_cm3": 6.62, "volume_Å3_per_atom": 16.67, "magnetic_order": "none", "formation_energy_with_spin_orbit_eV_per_atom": -3.747, "band_gap_with_spin_orbit_eV": 2.11, "least_direct_gap_with_spin_orbit_eV": 2.13, "dimensions_of_bonding": 3, "is_polar": false, "nearest_neighbours_Å": {"U–O": 2.1, "La–O": 2.36}, "neighbours": {"La": "7 O at 2.36 to 2.79 Å", "U": "6 O at 2.10 Å [UO₆ octahedron, angles 83 to 97°]", "O1": "4 La at 2.36 to 2.45 Å", "O2": "1 U at 2.10 Å and 3 La (1 at 2.55, 1 at 2.57 and 1 at 2.79 Å)"}, "shortest_distances_of_other_pairs_Å": {"La–La": 3.82, "La–U": 3.86}, "lowest_mixture_of_other_formulas": [{"formula": "La2O3", "space_group": "P-3m1", "share_of_atoms": 0.526, "formation_energy_eV_per_atom": -3.683, "structure_is_from": "the Materials Project"}, {"formula": "La2UO6", "space_group": "Immm", "share_of_atoms": 0.474, "formation_energy_eV_per_atom": -3.674, "structure_is_from": "the Materials Project"}], "energy_above_that_mixture_meV_per_atom": -54}, "measured": ["Measured: volume 16.62 Å³/atom (diffraction)."], "notes_on_the_results": {"notes": ["Through its 7 O, La shares edges with 8 La and 1 U, and corners with 2 La and 1 U. Through its 6 O, U shares edges with 6 La, and corners with 6 La.", "The relaxed crystal is itself among the listed phases, one from the Materials Project, and the Materials Project or the COD lists a sample in its space group.", "No moments survive from a start with parallel spins.", "The band gap is indirect, from a point near k = (0.78, −0.49, 0.3) to the zone-boundary point k = (0, 1, 0.5). The least direct gap lies at a point near k = (0.78, −0.49, 0.3). Here k is in the reciprocal axes of the conventional cell."]}, "run_times": {"relaxation_and_ground_state": ["r²SCAN single point, 3 runs (19 atoms): from 5 s (3×3×3 k-mesh) to 60 s (54 k-points, spin-polarised) on 4 vCPUs, summing to 93 s.", "r²SCAN relaxation (19 atoms, 54 k-points, 8 steps): 2.1 min on 4 vCPUs (Intel Xeon 6975P-C).", "r²SCAN single point with band energies, 2 runs (19 atoms, 54 k-points): 16 s (bands at 19 k-points) and 32 s (bands at 33 k-points) on 4 vCPUs (Intel Xeon 6975P-C).", "r²SCAN+SOC single point with band energies (19 atoms, 3×3×3 k-mesh, bands at 10 k-points): 5 s on one H100 GPU.", "r²SCAN+SOC single point with band energies (19 atoms, 3×3×3 k-mesh, with a search for the band edges over many further k-points): 9.8 min on 16 vCPUs (AMD EPYC).", "Together these used 2.9 vCPU-hours and 5 s of an H100."]}}